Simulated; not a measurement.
{"formula": "C4H4N6O7", "space_group": "P-1", "property": "effective masses", "method": {"name": "r²SCAN+rVV10 without spin–orbit coupling or phonons, as the bare bands' conductivity masses, averaged over each edge's carriers at 300 K", "program": "The DFT code and BoltzTraP2 26.3.1"}, "notes": ["A carrier's mass is the harmonic mean over directions.", "The distance to the next band is the least at one k-point, among the states within 0.1 eV of the edge.", "A density-of-states mass gives the effective density of states at 300 K, and can lie under the conductivity mass where a band isn't parabolic.", "Values are capped at 50 mₑ. A heavier mass is only rough, and the interpolation's noise can make it far too light.", "Coordinates of k are in the reciprocal axes of the conventional cell.", "The remaining notes are on the crystal's structure and ground state.", "In a crystal of molecules, the gap in r²SCAN+rVV10 was typically 35 to 45% narrower than by G₀W₀ in our tests."], "values": {"electron_mass_mₑ": 15, "electron_masses_by_direction_mₑ": {"at 12° from c": 8.7, "at 18° from [11−1]": 18, "at 4° from [1−10]": 35}, "electron_density_of_states_mass_mₑ": 9.8, "effective_density_of_conduction_states_at_300_K_per_cm3": 7.7e+20, "conduction_bottom_at": "zone-boundary point k = (0.5, 0, 0.5)", "distance_to_the_next_conduction_band_eV": 0.0, "hole_mass_mₑ": "over 50", "hole_masses_by_direction_mₑ": {"at 6° from b": 24, "at 6° from the normal to the ab plane": "over 50", "at 7° from the normal to the bc plane": "over 50"}, "hole_density_of_states_mass_mₑ": 20, "effective_density_of_valence_states_at_300_K_per_cm3": 2.3e+21, "valence_top_at": "zone-boundary point k = (0.5, 0, 0.5)", "distance_to_the_next_valence_band_eV": 0.01}, "structure": {"cell": {"a": 7.351, "b": 7.442, "c": 8.913, "alpha": 70.71, "beta": 78.85, "gamma": 80.66}, "sites": [["C", "2i", 0.0373, 0.2818, 0.3084], ["C", "2i", 0.1774, 0.42, 0.2156], ["C", "2i", 0.2301, 0.5151, 0.3265], ["C", "2i", 0.3649, 0.663, 0.2479], ["H", "2i", 0.1163, 0.5239, 0.1143], ["H", "2i", 0.1055, 0.5887, 0.3784], ["H", "2i", 0.2971, 0.3394, 0.1648], ["H", "2i", 0.2902, 0.4086, 0.4268], ["O", "2i", 0.0116, 0.761, 0.5474], ["O", "2i", 0.148, 0.8628, 0.0925], ["O", "2i", 0.3095, 0.3413, 0.7738], ["O", "2i", 0.3367, 0.9566, 0.3031], ["O", "2i", 0.4073, 0.6946, 0.4898], ["O", "2i", 0.4144, 0.5536, 0.8438], ["O", "2i", 0.4364, 0.8454, 0.977], ["N", "2i", 0.0293, 0.7927, 0.7943], ["N", "2i", 0.1454, 0.9095, 0.7245], ["N", "2i", 0.2517, 0.0146, 0.6735], ["N", "2i", 0.3118, 0.8046, 0.0896], ["N", "2i", 0.3704, 0.7854, 0.3571], ["N", "2i", 0.4323, 0.4186, 0.7926]], "relaxed_in": "r²SCAN+rVV10", "starting_structure": "a measured one from the Crystallography Open Database"}, "ground_state": {"method": "r²SCAN+rVV10", "program": "dft", "energy_above_hull_meV_per_atom": 731, "magnetic_order": "none"}, "notes_on_the_results": {"notes": ["Holes, whose edge lies at the zone-boundary point k = (0.5, 0, 0.5): 24.1 mₑ at 6° from b, 130 at 6° from the normal to the ab plane and 350 at 7° from the normal to the bc plane, with a harmonic mean of 58. Their density-of-states mass, with all bands and valleys, is 20.3 mₑ. At the edge's own wavevector, the next band lies 0.09 eV lower. Among the states within 0.1 eV of the edge, that vertical distance falls to about 0.01 eV."], "on_the_method": {"known_error": "We have no test on crystals of molecules or on bands as narrow as its electrons' and holes', whose masses depend strongly on the functional, and whose real carriers often hop as small polarons."}}, "run_times": {"this_property": ["r²SCAN+rVV10 single point with band energies, 4 runs (42 atoms, 3×3×3 k-mesh): from 26 s (bands at 62 k-points) to 88 s (bands at 320 k-points) on 16 vCPUs (Intel Xeon), summing to 3.6 min.", "BoltzTraP2, band interpolation and Boltzmann transport (42 atoms, 10 bands, 281 irreducible k-points): 4 s on 4 vCPUs (Intel Xeon).", "Together these used 58 vCPU-minutes."]}}